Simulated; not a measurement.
{"formula": "RhZn2Al", "space_group": "I-4m2", "property": "plasma frequency and Fermi velocity", "method": {"name": "r²SCAN", "program": "The DFT code and BoltzTraP2 26.3.1", "known_error": "In our tests on 28 metals, its plasma frequencies missed the measured ones by 13% in the median and were mostly too high, most of all in the magnets Fe and FeSn, at 1.7 and 2.6 times the measured."}, "notes": ["BoltzTraP2 interpolated the bands from 330 irreducible k-points. The sums over the Fermi surface are at 300 K, without spin–orbit coupling. The plasma frequency is Drude's, unscreened. All electrons are taken to have one mean free path λ, which isn't calculated. Correlations that make electrons heavier are left out."], "structure": {"cell": {"a": 3.733, "c": 7.83}, "sites": [["Rh", "2a", 0, 0, 0], ["Zn", "2b", 0, 0, 0.5], ["Zn", "2c", 0, 0.5, 0.25], ["Al", "2d", 0, 0.5, 0.75]], "relaxed_in": "r²SCAN", "starting_structure": "a calculated one from the Alexandria database"}, "values": {"plasma_frequency_eV": 5.2, "rms_fermi_velocity_1e5_m_per_s": 6.78, "resistivity_times_mean_free_path_1e-16_ohm_m2": 12.7, "lowest_plasma_frequency_eV": 4.45, "highest_plasma_frequency_eV": 5.54, "resistivity_times_mean_free_path_along_best_axis_1e-16_ohm_m2": 11.2, "resistivity_times_mean_free_path_along_worst_axis_1e-16_ohm_m2": 17.4}, "ground_state": {"method": "r²SCAN", "program": "dft", "energy_above_hull_meV_per_atom": 86, "magnetic_order": "none"}, "notes_on_the_results": {"notes": ["The plasma frequency is 5.54 eV in the ab plane and 4.45 along c, with a root mean square of 5.20. On their own k-mesh, these sums have 0.31 states per eV and atom at the Fermi level.", "The resistivity times λ is 11.2 × 10⁻¹⁶ Ω m² in the ab plane and 17.4 along c, with a harmonic mean of 12.7."]}, "run_times": {"this_property": ["r²SCAN single point with band energies, 3 runs (4 atoms, 864 k-points): from 12 s (bands at 153 k-points) to 19 s (bands at 330 k-points) on 4 vCPUs (Intel Xeon), summing to 49 s.", "BoltzTraP2, band interpolation and Boltzmann transport, 2 runs (4 atoms, 3 bands): 11 s (153 irreducible k-points) and 12 s (330 irreducible k-points) on 4 vCPUs (AMD EPYC).", "Together these used 4.8 vCPU-minutes."]}}